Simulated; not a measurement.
{"formula": "La2NiP2", "space_group": "P6_3/mmc", "property": "orbital make-up of the electronic states", "method": {"name": "r²SCAN, with Löwdin's projections of the states", "program": "our DFT code", "known_error": "In our tests on 61 crystals, our DFT code and VASP agreed within 0.05 eV on a centre and 1 point on a share nine times in ten, but another choice of orbitals often changes a share by 10 to 60% of itself, and typically moves a centre by 0.1 eV, or by 0.3 for an early metal's d and 0.7 for a metal's p."}, "notes": ["Our DFT code projects the states on free atoms' orbitals, made orthogonal by Löwdin's method, and our own script averages over energy, so counts and shares are approximate.", "A shell's centre is the mean energy of the middle 80% of its filled states, over all its element's atoms, and its marks are the means around their 10% and 90% points. Its count includes its share of the bonds, so a formally empty shell has one too.", "Energies are from the Fermi level, and states are counted down to −12 eV, or −17 for La 5d and P 3p. A shell may have gaps between its marks, so its centre is a mean and needn't be a level. Weight in a distant band can pull a mark far out, and the centre too.", "Densities of states are of both spins, and are converged to about 5%, except beside narrow peaks and in dips. Those at the Fermi level are averaged over about 0.1 eV, so beside a steep edge they take in its tail.", "The rest of the states lies in shells that aren't named, such as most elements' outer s, or in no orbital, as between the atoms. Most metals' empty p shells aren't projected on, so their neighbours' counts and shares take in part of that weight.", "The d shell of La is wide enough to take in part of the neighbours' states, so its weight in the filled states and at the Fermi level can be too high.", "The f shell of La is empty in the free atom, so its count is mixed in from other states, and its weight in the filled states and at the Fermi level depends much on the projection."], "structure": {"cell": {"a": 4.121, "c": 15.273}, "sites": [["La", "4f", "1/3", "2/3", 0.6178], ["Ni", "2b", 0, 0, 0.25], ["P", "2a", 0, 0, 0], ["P", "2c", "1/3", "2/3", 0.25]], "relaxed_in": "r²SCAN", "starting_structure": "a calculated one from the Alexandria database"}, "values": {"filled_shells": {"La 5d": {"electrons_per_atom": 2.0, "centre_eV": null, "lower_mark_eV": null, "upper_mark_eV": -0.9}, "La 4f": {"electrons_per_atom": 0.2, "centre_eV": -1.75, "lower_mark_eV": -5.0, "upper_mark_eV": -0.6}, "Ni 3d": {"electrons_per_atom": 8.9, "centre_eV": -1.56, "lower_mark_eV": -3.1, "upper_mark_eV": -0.7}, "P 3p": {"electrons_per_atom": 3.9, "centre_eV": -2.63, "lower_mark_eV": -4.5, "upper_mark_eV": -1.0}}, "states_at_the_fermi_level_per_eV_per_atom": 0.27, "mean_states_per_eV_per_atom_in_ranges_from_the_fermi_level": {"−1.5 to 0 eV": 0.89, "−0.3 to 0 eV": 0.23, "0 to 0.3 eV": 0.32, "0 to 1.5 eV": 0.44}, "shares_at_the_fermi_level_percent": {"La 5d": 49, "Ni 3d": 25, "P 3p": 15, "La 4f": 4, "the rest": 7}, "states_at_the_fermi_level_per_eV_per_atom_of_its_element": {"La 5d": 0.33, "La 4f": 0.027, "Ni 3d": 0.33, "P 3p": 0.099}}, "ground_state": {"method": "r²SCAN", "program": "our DFT code", "energy_above_hull_meV_per_atom": 30, "magnetic_order": "none"}, "notes_on_the_results": {"notes": ["Part of La 5d lies far down, among the s bands, which pull its lower mark down to −8.7 eV, and can pull its centre too, which comes out at −2.87 eV, so neither is given as a value.", "Within 1.5 eV of the Fermi level the density of states, per eV and atom and averaged over about 0.1 eV, is highest (2.34) at the lower end of that range. Within 1.5 eV of the Fermi level it is lowest (0.21) at −0.25 eV."]}, "run_times": {"this_property": ["Our DFT code, r²SCAN single point with density of states (10 atoms, 300 k-points, 1,620-point k-mesh for the density of states): 17 s on 16 vCPUs (AMD EPYC)."]}}